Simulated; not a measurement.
{"formula": "LaS2", "space_group": "Pnma", "property": "surface energy and band edges", "of": {"face": "(2 0 1)", "termination": "S, with S at 0.09 Å and 2 S at 0.30 Å beneath it as cut"}, "method": {"name": "r²SCAN on a slab, with HSE06 for the band edges that are marked so", "program": "dft", "known_error": "In our tests on ten faces, ionisation energies were on average 0.4 eV off in HSE06 and 0.8 in r²SCAN, and up to 1.1 and 1.7 too low (MgO), and seven faces' affinities 0.3 and 0.4 eV off on average, and up to 0.9 and 1.2; the surface energy is untested."}, "notes": ["The cut breaks 16.7 La–S (2.91 to 3.26 Å) and 1.0 S–S (2.10 Å) bonds per nm², for the two new faces together.", "The slab is bare and stoichiometric. A learned potential (PET-OMat) chose its cut and starting positions, from which r²SCAN relaxed it, with its middle held. A reconstruction may have been missed."], "caution": "Some of these results are doubtful; see the notes after them.", "values": {"surface_energy_J_per_m2": 0.59, "ionisation_energy_eV": 4.83, "electron_affinity_eV": 3.91, "ionisation_energy_hse06_eV": 5.16, "electron_affinity_hse06_eV": 3.86, "gap_at_face_eV": 0.92, "tensile_surface_stress_averaged_over_directions_N_per_m": 0.2, "outer_atoms_move_out_from_slab_middle_A": {"S": 0.06}}, "structure": {"cell": {"a": 8.185, "b": 16.42, "c": 4.165}, "sites": [["La", "8d", 0.1301, 0.1116, 0.2161], ["S", "4c", 0.0995, 0.25, 0.6591], ["S", "4c", 0.3939, 0.25, 0.1432], ["S", "8d", 0.1255, 0.5672, 0.2378]], "relaxed_in": "r²SCAN", "starting_structure": "a calculated one from the Materials Project", "slab": {"atoms": 144, "thickness_A": 17.5, "surface_cell": {"a": 11.68, "b": 16.42, "gamma": 90.0}}}, "ground_state": {"method": "r²SCAN", "program": "dft", "energy_above_hull_meV_per_atom": 0, "magnetic_order": "none"}, "notes_on_the_results": {"notes": ["Relaxing forms new S–S bonds of 2.09 Å in place of severed ones.", "It moves S atoms by up to 1.3 Å, so the values are of a face that has rearranged, and may no longer end as it was cut.", "Another cut of this face gives 0.57 J/m².", "The remaining notes are on the crystal's structure and ground state.", "The crystal's relaxation began in space group Pna2_1 with 24 atoms in the primitive cell, and ended within 0.03 Å of the higher symmetry of space group Pnma.", "At its size, the gap in r²SCAN is typically 20 to 40% too narrow, by our tests, and can be under half the real one."]}, "run_times": {"this_property": ["The learned potential PET-OMat, first guess at the structure, which DFT may not use (24 atoms): 10 s on 4 vCPUs (AMD EPYC).", "The learned potential PET-OMat, screening and relaxations of candidate slabs, 3 runs (at most 128 atoms): from 47 s (1 face) to 7.9 min (16 faces) on 16 vCPUs (AMD EPYC), summing to 9.7 min.", "r²SCAN relaxation in a fixed cell, 10 runs (cell with vacuum): from 15 s (24 atoms, 18 k-points, 4 steps) to 2.2 min (144 atoms, 4 k-points, 6 steps) on 16 vCPUs (AMD EPYC), summing to 12 min.", "r²SCAN single point, 16 runs: from 12 s (24 atoms, 70 k-points) to 2.1 min (144 atoms, 6 k-points, cell with vacuum) on 16 vCPUs (AMD EPYC), summing to 11 min.", "r²SCAN single point, 2 runs (cell with vacuum): 16 s (24 atoms, 8 k-points) and 27 s (48 atoms, 4 k-points) on 4 vCPUs (AMD EPYC).", "r²SCAN single point with band energies, 5 runs (cell with vacuum): from 54 s (48 atoms, 28 k-points, bands at 26 k-points) to 5.5 min (144 atoms, 6 k-points, bands at 12 k-points) on 16 vCPUs (AMD EPYC), summing to 14 min.", "r²SCAN single point with band energies, 2 runs (24 atoms, bands at 1 k-point): 21 s (30 k-points) and 25 s (32 k-points) on 4 vCPUs (AMD EPYC).", "HSE06 single point with band energies (24 atoms, 30 k-points, bands at 1 k-point): 35 s on 32 vCPUs (AMD EPYC).", "HSE06 single point, 5 runs (cell with vacuum): from 31 s (24 atoms, 8 k-points) to 4.2 min (96 atoms, 2 k-points) on 16 vCPUs (AMD EPYC), summing to 13 min.", "Together these used 16 vCPU-hours.", "These runs were for 5 cuts of its faces together."]}}